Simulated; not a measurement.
{"formula": "Sc2Ir5SiB2", "space_group": "P4/mbm", "property": "Seebeck coefficient against doping and temperature", "of": {"carriers": "electrons"}, "method": {"name": "Boltzmann equation at a constant relaxation time, on r²SCAN's bands with spin–orbit coupling", "program": "The DFT code and BoltzTraP2 26.3.1", "known_error": "In our tests on six undoped semimetals at 300 K, it had the wrong sign in four, and missed the measured coefficients by 9 to 177 μV/K. In later tests with the DFT code on ScAs and WSi₂, whose bands overlap by over 1 eV, it had the right signs, and missed their small coefficients by up to 7 μV/K. Our only test on a doped crystal whose bands overlap by over 0.1 eV in r²SCAN was Cu₃SbSe₄, which is really a semiconductor, and there it missed measured coefficients by up to 340 μV/K. Our checks add no k-points between the lines that a note describes, so a value can occasionally be off by several times what they show, above all where many bands cross near an edge, as in a supercell."}, "notes": ["Each mass is that of one parabolic band with as many electrons and the same conductivity or Seebeck coefficient. Those are of the electrons alone, and count the undoped crystal's own among them.", "The values without an axis are for grains of all orientations side by side.", "While one sign of carrier conducts, the coefficient depends on how the relaxation time changes with energy, and not on its length. The second set of values has scattering in proportion to the density of states, which in doped crystals missed measurements by more, nearly always falling short, and sometimes had the wrong sign. Among undoped semimetals it had the measured sign in CoSi, NbP, NbAs, TaAs and ScAs, but on r²SCAN's bands not in Fe₂VAl.", "Doping only moves the Fermi level in the static crystal's bands, which is crude at 10²¹ per cm³. Phonon drag and polarons are left out, and whether the crystal can be so doped or so heated isn't calculated."], "caution": "Some of these results are doubtful; see the notes after them.", "values": {"net_doping_per_cm3": [1e+18, 1e+19, 1e+20, 1e+21], "seebeck_coefficient_microvolt_per_K": {"300 K": [-20, -20, -19, -14], "600 K": [-38, -38, -37, -29], "900 K": [-53, -53, -52, -43]}, "seebeck_coefficient_with_scattering_by_density_of_states_microvolt_per_K": {"300 K": [-25, -25, -24, -19], "600 K": [-46, -46, -45, -37], "900 K": [-58, -58, -57, -48]}, "seebeck_coefficient_by_axis_microvolt_per_K": {"a": {"300 K": [-9, -9, -9, -5], "600 K": [-19, -18, -18, -14], "900 K": [-27, -27, -26, -22]}, "c": {"300 K": [-23, -23, -22, -16], "600 K": [-44, -44, -42, -33], "900 K": [-60, -60, -59, -49]}}, "conductivity_over_relaxation_time_1e18_per_ohm_m_s": {"300 K": [200, 200, 200, 220], "600 K": [190, 190, 200, 220], "900 K": [190, 190, 190, 210]}, "conductivity_over_relaxation_time_by_axis_1e18_per_ohm_m_s": {"a": {"300 K": [63, 64, 64, 67], "600 K": [62, 62, 63, 66], "900 K": [61, 61, 61, 65]}, "c": {"300 K": [460, 470, 470, 530], "600 K": [450, 450, 460, 520], "900 K": [450, 450, 450, 510]}}, "undoped_seebeck_coefficient_microvolt_per_K": {"300 K": -20, "600 K": -38, "900 K": -53}, "undoped_seebeck_coefficient_with_scattering_by_density_of_states_microvolt_per_K": {"300 K": -25, "600 K": -46, "900 K": -58}, "undoped_seebeck_coefficient_by_axis_microvolt_per_K": {"a": {"300 K": -9, "600 K": -19, "900 K": -27}, "c": {"300 K": -23, "600 K": -44, "900 K": -60}}, "undoped_conductivity_over_relaxation_time_1e18_per_ohm_m_s": {"300 K": 200, "600 K": 190, "900 K": 190}, "undoped_conductivity_over_relaxation_time_by_axis_1e18_per_ohm_m_s": {"a": {"300 K": 63, "600 K": 62, "900 K": 61}, "c": {"300 K": 460, "600 K": 450, "900 K": 450}}, "undoped_carriers_of_each_sign_per_cm3": {"300 K": 4.6e+21, "600 K": 4.6e+21, "900 K": 4.6e+21}, "fermi_level_above_the_conduction_band_bottom_eV": {"300 K": [0.42, 0.42, 0.43, 0.48], "600 K": [0.42, 0.42, 0.43, 0.48], "900 K": [0.43, 0.43, 0.43, 0.48]}, "conductivity_mass_in_electron_masses": {"300 K": [0.89, 0.89, 0.89, 0.9], "600 K": [0.92, 0.92, 0.92, 0.93], "900 K": [0.94, 0.94, 0.94, 0.95]}, "seebeck_mass_in_electron_masses": {"300 K": [2.3, 2.3, 2.2, 1.7], "600 K": [2.2, 2.2, 2.2, 1.8], "900 K": [2.1, 2.1, 2.0, 1.8]}, "highest_power_factor_over_relaxation_time_1e10_W_per_m_K2_s": {"300 K": 7.9, "600 K": 28, "900 K": 53}, "doping_at_that_power_factor_per_cm3": {"300 K": 1e+17, "600 K": 1e+17, "900 K": 1e+17}, "seebeck_coefficient_at_that_power_factor_microvolt_per_K": {"300 K": -20, "600 K": -38, "900 K": -53}, "overlap_of_these_bands_eV": 1.49}, "structure": {"cell": {"a": 9.187, "c": 3.108}, "sites": [["Sc", "4g", 0.1753, 0.6753, 0], ["Ir", "2c", 0, 0.5, 0.5], ["Ir", "8j", 0.0704, 0.2123, 0.5], ["Si", "2a", 0, 0, 0], ["B", "4g", 0.3761, 0.8761, 0]], "relaxed_in": "r²SCAN", "starting_structure": "a measured one from the Crystallography Open Database"}, "ground_state": {"method": "r²SCAN", "program": "dft", "energy_above_hull_meV_per_atom": 0, "magnetic_order": "none"}, "notes_on_the_results": {"notes": ["The undoped crystal's own electrons and holes change the coefficient by 10 μV/K or more up to 10²¹ per cm³ at 300 K, up to 10²¹ at 600 K and up to 10²¹ at 900 K, and the second set's often at heavier doping and lower temperature too. Those values hang on the overlap, and on giving electrons and holes the same relaxation time. r²SCAN can close a real gap. HSE06 gives these bands no gap.", "The bands have an overlap of 1.49 eV, against an overlap of 1.56 eV without spin–orbit coupling. A narrow gap or an overlap can change much with the method, and these results with it.", "Within 0.3 eV of their bottom, the conduction bands have minima at a point near k = (0.5, 0.5, 0.48) (2 valleys), at a point near k = (0.17, 0.15, 0.5) (one valley, 0.15 eV higher), at A (one valley, shared by 2 bands, 0.16 eV higher) and at Z (one valley, shared by 2 bands, 0.27 eV higher). Here k is in the reciprocal axes of the conventional cell. Valleys with a barrier of under 15 meV between them count as one. Where two bands cross, the interpolation can make the crossing look like a valley.", "The sums count the calculated bands' states within 1.2 eV of the band edges, with BoltzTraP2's limit on the Fermi function's argument (fd._FD_XMAX) set to 60. For the second set, our script finds the mean squared velocity at each energy in bins of 0.005 meV, on up to eight randomly shifted k-meshes.", "BoltzTraP2 interpolated the bands from 1,082 k-points that symmetry leaves distinct, and misses further points in and around the overlap by about 2 meV. The crystal's lattice planes lie up to 9.2 Å apart, so each k-point near a band edge was put on a line of 12 across the zone, at right angles to those planes. As a check, the sums were repeated with lines of half as many, and on a coarser mesh of the interpolated bands, each time with other random shifts. That changes the given tables of Seebeck coefficients and conductivities by 2% or less, with a coefficient's size taken as at least 86 μV/K and at most 500.", "If the real crystal has a gap, even HSE06 may leave it too narrow or closed, since the structure was relaxed without one, which can move the bonds that set it.", "The undoped values hang on the overlap, and the coefficient above all on the assumption that electrons and holes have the same relaxation time.", "The highest power factor is sought among the dopings of 10¹⁷ to 10²¹ per cm³ that give the coefficient the carriers' own sign, and leave the Fermi level within 0.5 eV of the overlap. At 300, 600 and 900 K it is still rising at one of those limits. At 300, 600 and 900 K its coefficient is under 100 μV/K in size, so the carriers' own conduction of heat would leave a poor thermoelectric."]}, "run_times": {"this_property": ["r²SCAN+SOC single point with band energies, 6 runs (20 atoms, 224 k-points): from 46 s (bands at 27 k-points) to 2.0 min (bands at 127 k-points) on 16 vCPUs (AMD EPYC), summing to 8.3 min.", "r²SCAN+SOC single point with band energies, 3 runs (20 atoms, 224 k-points): from 2.2 min (bands at 150 k-points) to 3.0 min (bands at 151 k-points) on 16 vCPUs (Intel Xeon), summing to 7.9 min.", "BoltzTraP2, band interpolation and Boltzmann transport, 3 runs (20 atoms, 26 bands): from 36 s (895 irreducible k-points) to 73 s (1,082 irreducible k-points) on 4 vCPUs, summing to 2.7 min.", "BoltzTraP2, band interpolation and search for valleys (20 atoms, 26 bands, 637 irreducible k-points): 12 s on 4 vCPUs (AMD EPYC).", "Together these used 4.5 vCPU-hours."]}}